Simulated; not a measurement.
{"formula": "Zn4O(AsO4)2", "space_group": "P2_1/c", "property": "relaxed structure and formation energy", "method": {"name": "r²SCAN", "program": "dft", "known_error": "On oxides and halides in our tests, it missed measured formation enthalpies by 0.07 eV per atom and volumes by 1% on average. Its competing phases and elements may have used any of our builds. Put on one zero, their energies agreed within 0.13 meV per atom in nine of ten, but about one magnetic run in fifty ended in another state."}, "notes": ["A learned potential took the relaxation's first steps, and DFT finished it. No distortion of lower symmetry was looked for, except any that an order of spins or orbitals brings, so the crystal may be unstable against one.", "The hull is built from a list of measured and predicted phases of these elements, in the same method. Most of those were relaxed by a learned potential and then loosely by DFT, which in a few left the potential's cell as it was.", "A label such as Zn1 counts that element's sites, in the structure's order.", "The formation energy is relative to hcp Zn, black As (not its usual form) and O₂ molecules.", "The gap of an oxide of Zn, Cd, In or tetravalent Sn in r²SCAN is often half the real one."], "structure": {"cell": {"a": 9.798, "b": 8.184, "c": 10.41, "beta": 120.9}, "sites": [["Zn", "4e", 0.0162, 0.1927, 0.0059], ["Zn", "4e", 0.295, 0.7428, 0.9578], ["Zn", "4e", 0.3457, 0.1816, 0.5226], ["Zn", "4e", 0.3986, 0.0207, 0.8453], ["As", "4e", 0.0013, 0.5166, 0.2146], ["As", "4e", 0.3431, 0.5048, 0.7348], ["O", "4e", 0.022, 0.0001, 0.1363], ["O", "4e", 0.055, 0.6572, 0.8867], ["O", "4e", 0.1053, 0.1709, 0.4043], ["O", "4e", 0.1931, 0.5725, 0.2838], ["O", "4e", 0.2604, 0.6631, 0.6154], ["O", "4e", 0.278, 0.1799, 0.1547], ["O", "4e", 0.3246, 0.5244, 0.8869], ["O", "4e", 0.4545, 0.0147, 0.6927], ["O", "4e", 0.4947, 0.1742, 0.0087]], "relaxed_in": "r²SCAN", "before_relaxation": {"source": "a measured one from the Crystallography Open Database", "space_group": "P2_1/c", "cell": {"a": 9.807, "b": 8.18, "c": 10.402, "beta": 120.99}, "sites": [["Zn", "4e", 0.0139, 0.1931, 0.0046], ["Zn", "4e", 0.2967, 0.7414, 0.9602], ["Zn", "4e", 0.3455, 0.1819, 0.5223], ["Zn", "4e", 0.3971, 0.02, 0.8442], ["As", "4e", 0.0007, 0.5166, 0.2144], ["As", "4e", 0.3437, 0.5031, 0.7357], ["O", "4e", 0.0235, 0.001, 0.1378], ["O", "4e", 0.0568, 0.6576, 0.8874], ["O", "4e", 0.1045, 0.1703, 0.4044], ["O", "4e", 0.191, 0.5702, 0.2822], ["O", "4e", 0.2618, 0.6616, 0.6167], ["O", "4e", 0.2768, 0.1803, 0.1541], ["O", "4e", 0.3244, 0.5212, 0.8861], ["O", "4e", 0.4542, 0.0132, 0.6913], ["O", "4e", 0.4951, 0.1741, 0.0084]]}}, "values": {"formation_energy_eV_per_atom": -1.543, "energy_above_hull_meV_per_atom": 0, "cohesive_energy_eV_per_atom": 4.02, "band_gap_eV": 2.48, "gap_is_direct": true, "least_direct_gap_eV": 2.48, "density_g_per_cm3": 5.15, "volume_Å3_per_atom": 11.94, "magnetic_order": "none", "dimensions_of_bonding": 3, "is_polar": false, "nearest_neighbours_Å": {"As–O": 1.68, "Zn–O": 1.93}, "neighbours": {"Zn1": "6 O at 2.01 to 2.34 Å", "Zn2 and Zn3": "5 O at 1.94 to 2.19 Å", "Zn4": "4 O (3 at 1.93 and 1 at 2.08 Å) [ZnO₄, with angles of 89 to 122°]", "As1 and As2": "4 O at 1.68 to 1.72 Å [AsO₄ tetrahedron, angles 104 to 115°]", "O1, O2, O3, O6, O7 and O8": "1 As at 1.68 to 1.72 Å and 2 Zn at 1.93 to 2.22 Å", "O4 and O5": "1 As at 1.69 Å and 2 Zn (1 at 1.93 to 1.99 and 1 at 2.17 to 2.34 Å)", "O9": "4 Zn at 1.93 to 2.08 Å"}, "shortest_distances_of_other_pairs_Å": {"Zn–Zn": 2.8}, "lowest_mixture_of_other_formulas": [{"formula": "Zn3(AsO4)2", "space_group": "P2_1/c", "share_of_atoms": 0.65, "formation_energy_eV_per_atom": -1.529, "structure_is_from": "the Materials Project"}, {"formula": "Zn7O2(AsO6)(AsO4)", "space_group": "Imma", "share_of_atoms": 0.35, "formation_energy_eV_per_atom": -1.571, "structure_is_by_analogy": true}], "energy_above_that_mixture_meV_per_atom": 0}, "measured": ["Measured at an unlisted temperature: a = 9.807 Å, b = 8.180 Å, c = 10.402 Å and β = 120.99° (Zeitschrift für Naturforschung B 51, 233, 1996; COD 2002750). The relaxed volume is 0.1% larger. In the measured cell, the relaxed fractional coordinates put every atom within 0.03 Å of its measured place.", "Measured: volume 11.92 Å³/atom (diffraction)."], "notes_on_the_results": {"notes": ["Through its 4 to 6 O, each Zn shares edges with 1 to 3 Zn, and corners with 0 to 5 Zn (Zn–O–Zn 111 to 122°) and 2 to 6 As. Through its 4 O, each As shares corners with 8 Zn.", "The relaxed crystal is itself among the listed phases, one from the Materials Project, and the Materials Project or the COD lists a sample in its space group.", "No moments survive from a start with parallel spins.", "The band gap is direct, at Γ. The valence bands are as high at a point near k = (0.2, 0, −0.17), to within 0.01 eV. Here k is in the reciprocal axes of the conventional cell."]}, "run_times": {"relaxation_and_ground_state": ["The learned potential PET-MAD, first guess at the structure, which DFT may not use (60 atoms): 22 s on 4 vCPUs (AMD EPYC).", "r²SCAN single point, 2 runs (60 atoms): 26 s (16 k-points, spin-polarised) and 34 s (60 k-points) on 16 vCPUs (AMD EPYC).", "r²SCAN relaxation (60 atoms, 16 k-points, 5 steps): 26 s on 16 vCPUs (AMD EPYC).", "r²SCAN single point with band energies, 2 runs (60 atoms, 16 k-points): 24 s (bands at 21 k-points) and 66 s (bands at 76 k-points) on 16 vCPUs (AMD EPYC).", "Together these used 48 vCPU-minutes."]}}